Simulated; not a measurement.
{"formula": "Y3Sc2Ag3", "space_group": "Immm", "property": "plasma frequency and Fermi velocity", "method": {"name": "r²SCAN", "program": "The DFT code and BoltzTraP2 26.3.1", "known_error": "In our tests on 28 metals, its plasma frequencies missed the measured ones by 13% in the median and were mostly too high, most of all in the magnets Fe and FeSn, at 1.7 and 2.6 times the measured."}, "notes": ["BoltzTraP2 interpolated the bands from 523 irreducible k-points. The sums over the Fermi surface are at 300 K, without spin–orbit coupling. The plasma frequency is Drude's, unscreened. All electrons are taken to have one mean free path λ, which isn't calculated. Correlations that make electrons heavier are left out."], "values": {"plasma_frequency_eV": 3.2, "rms_fermi_velocity_1e5_m_per_s": 3.18, "resistivity_times_mean_free_path_1e-16_ohm_m2": 16.8, "lowest_plasma_frequency_eV": 2.59, "highest_plasma_frequency_eV": 3.72, "resistivity_times_mean_free_path_along_best_axis_1e-16_ohm_m2": 14.3, "resistivity_times_mean_free_path_along_worst_axis_1e-16_ohm_m2": 23.9}, "structure": {"cell": {"a": 3.571, "b": 5.129, "c": 21.085}, "sites": [["Y", "2a", 0, 0, 0], ["Y", "4j", 0.5, 0, 0.3771], ["Sc", "4i", 0, 0, 0.2326], ["Ag", "2c", 0.5, 0.5, 0], ["Ag", "4j", 0.5, 0, 0.1241]], "relaxed_in": "r²SCAN", "starting_structure": "a calculated one from the Alexandria database"}, "ground_state": {"method": "r²SCAN", "program": "dft", "energy_above_hull_meV_per_atom": 23, "magnetic_order": "none"}, "notes_on_the_results": {"notes": ["The plasma frequency is 3.72 eV along a, 3.17 along b and 2.59 along c, with a root mean square of 3.20. On their own k-mesh, these sums have 0.93 states per eV and atom at the Fermi level.", "The resistivity times λ is 14.3 × 10⁻¹⁶ Ω m² along a, 15.1 along b and 23.9 along c, with a harmonic mean of 16.8."]}, "run_times": {"this_property": ["r²SCAN single point with band energies (8 atoms, 336 k-points, bands at 80 k-points): 21 s on 4 vCPUs (AMD EPYC).", "r²SCAN single point with band energies, 4 runs (8 atoms, 336 k-points): from 14 s (bands at 229 k-points) to 20 s (bands at 320 k-points) on 16 vCPUs (AMD EPYC), summing to 66 s.", "BoltzTraP2, band interpolation and Boltzmann transport, 3 runs (8 atoms, 8 bands): from 4 s (80 irreducible k-points) to 6 s (523 irreducible k-points) on 4 vCPUs (AMD EPYC), summing to 14 s.", "Together these used 20 vCPU-minutes."]}}